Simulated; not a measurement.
{"formula": "Li2PbCuF8", "space_group": "Cmmm", "property": "magnetic ground state among collinear orders", "method": {"name": "r²SCAN+U (U = 3 eV on Cu)", "program": "dft", "known_error": "It can choose the wrong order, or give one to a crystal that really has none, and on three antiferromagnets of divalent Cu in our tests, r²SCAN with a U made the strongest coupling 1.3 to 1.9 times the measured one. Its competing phases and elements may have used any of our builds. Put on one zero, their energies agreed within 0.13 meV per atom in nine of ten, but about one magnetic run in fifty ended in another state."}, "notes": ["The moments are spins alone, and a site's is that within a sphere whose radius is about 0.4 of its atom's shortest bond.", "A label such as F2 counts that element's sites, in the structure's order.", "The values with spin–orbit coupling rest on a further run, with no atom moved and the spins started along c. All the others leave it out.", "In our tests on five chlorides and bromides, the gap in r²SCAN with a U was up to 1.5 eV too narrow. We have tested no fluoride, whose gap may be several eV too narrow.", "Where Cu is beyond divalent, the gap and the moments can be false: r²SCAN with a U gave both to LaCuO₃, whose films are paramagnetic metals (Wang et al., arXiv:2504.07369, 2025)."], "caution": "Some of these results are doubtful; see the notes after them.", "structure": {"cell": {"a": 6.488, "b": 6.669, "c": 6.533}, "sites": [["Li", "4k", 0, 0, 0.2847], ["Pb", "2b", 0.5, 0, 0], ["Cu", "2c", 0.5, 0, 0.5], ["F", "4g", 0.187, 0, 0], ["F", "4h", 0.2126, 0, 0.5], ["F", "8n", 0, 0.2973, 0.246]], "relaxed_in": "r²SCAN+U (U = 3 eV on Cu)", "starting_structure": "a calculated one from the Alexandria database"}, "values": {"magnetic_order": "antiferromagnetic", "kind_of_order_is_decided_in_this_method": true, "net_moment_μB_per_formula_unit": 0.0, "site_moments_μB": {"Cu": [0.8, -0.8], "F2": [0.05, -0.05]}, "with_spin_orbit": {"sizes_of_spin_moments_μB": {"Cu": 0.8}}, "without_it_on_the_same_k_points": {"sizes_of_spin_moments_μB": {"Cu": 0.8}}, "list_of_orders": [{"order": "the ground state's order (spins opposed in half of the Cu–Cu pairs at 4.65 Å and all at 6.53 Å)", "energy_meV_per_magnetic_atom": -0.9}, {"order": "spins opposed in half of the Cu–Cu pairs at 4.65 Å and none at 6.53 Å", "energy_meV_per_magnetic_atom": -0.9}, {"order": "spins opposed in none of the Cu–Cu pairs at 4.65 Å and all at 6.53 Å", "energy_meV_per_magnetic_atom": 0.0}, {"order": "spins opposed in all of the Cu–Cu pairs at 4.65 Å and all at 6.53 Å", "energy_meV_per_magnetic_atom": 0.0}, {"order": "parallel spins", "energy_meV_per_magnetic_atom": 0}]}, "ground_state": {"method": "r²SCAN+U", "program": "dft", "energy_above_hull_meV_per_atom": 49}, "notes_on_the_results": {"notes": ["By their coarse meshes of k-points, the list's energies can be several meV off.", "The lowest orders that were compared lie within 1 meV per magnetic atom of each other, so in this method the crystal would order only below about 10 K, if at all, unless other pairs of spins couple more strongly.", "The crystal's relaxation began in space group C2/m with 12 atoms in the primitive cell, and ended within 0.03 Å of the higher symmetry of space group Cmmm.", "Spins are opposed in half of the Cu–Cu pairs at 4.65 Å and in all at 6.49 Å. The spins form alternating (111) layers, 3.8 Å apart.", "This is the lowest state found from seven collinear starts. The list's distances and energies, per Cu, are from rougher runs with fewer k-points, on the structure relaxed from parallel spins. With the two compared states relaxed and with the full k-points, this state lies 0.9 meV per Cu below parallel spins. The list leaves out further states, from 0.0 up.", "The electrons with a U may settle in several states, and this is the lowest that a search found in this cell."]}}